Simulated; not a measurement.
{"formula": "Y5Rh2Ge", "space_group": "I4/mcm", "property": "relaxed structure and formation energy", "method": {"name": "r²SCAN", "program": "dft", "known_error": "On alloys and other crystals with few anions or none in our tests, it missed measured formation enthalpies by 0.05 eV per atom and volumes by 1.5% on average. Its competing phases and elements may have used any of our builds. Put on one zero, their energies agreed within 0.13 meV per atom in nine of ten, but about one magnetic run in fifty ended in another state."}, "notes": ["A learned potential took the relaxation's first steps, and DFT finished it. No distortion of lower symmetry was looked for, except any that an order of spins or orbitals brings, so the crystal may be unstable against one.", "The hull is built from a list of measured and predicted phases of these elements, in the same method. Most of those were relaxed by a learned potential and then loosely by DFT, which in a few left the potential's cell as it was.", "In our tests the cohesive energies of 22 transition metals missed by 0.4 eV per atom on average, and a compound carries its elements' errors in proportion.", "The states at the Fermi level are averaged over about 0.1 eV.", "A label such as Y1 counts that element's sites, in the structure's order.", "The formation energy is relative to hcp Y (ferromagnetic in r²SCAN, unlike the real metal; the moments lower that metal by about 40 meV per Y atom), fcc Rh and diamond Ge.", "Our list of phases has no other structure of this formula, so none was compared."], "values": {"formation_energy_eV_per_atom": -0.743, "energy_above_hull_meV_per_atom": 58, "cohesive_energy_eV_per_atom": 5.16, "band_gap_eV": 0.0, "states_at_fermi_level_per_eV_per_atom": 0.88, "unenhanced_sommerfeld_coefficient_mJ_per_K2_per_mol_of_atoms": 2.07, "density_g_per_cm3": 6.24, "volume_Å3_per_atom": 24.05, "magnetic_order": "none", "dimensions_of_bonding": 3, "is_polar": false, "nearest_neighbours_Å": {"Y–Rh": 2.87, "Y–Ge": 3.21}, "neighbours": {"Y1": "4 Rh at 2.97 Å, 2 Ge at 3.29 Å and 8 Y at 3.42 Å", "Y2": "3 Rh (1 at 2.87 and 2 at 2.95 Å), 2 Ge at 3.21 Å and 4 Y (2 at 3.42, 1 at 3.45 and 1 at 3.49 Å)", "Rh": "8 Y (2 at 2.87, 4 at 2.95 and 2 at 2.97 Å) and 1 Rh at 2.95 Å", "Ge": "10 Y (8 at 3.21 and 2 at 3.29 Å)"}, "lowest_mixture_of_other_formulas": [{"formula": "Y5Rh3", "space_group": "P4/ncc", "share_of_atoms": 0.667, "formation_energy_eV_per_atom": -0.737, "structure_is_by_analogy": true}, {"formula": "Y5Ge3", "space_group": "P6_3/mcm", "share_of_atoms": 0.333, "formation_energy_eV_per_atom": -0.927, "structure_is_from": "the Materials Project"}], "energy_above_that_mixture_meV_per_atom": 58}, "structure": {"cell": {"a": 7.643, "c": 13.175}, "sites": [["Y", "4c", 0, 0, 0], ["Y", "16l", 0.1612, 0.6612, 0.1413], ["Rh", "8h", 0.3637, 0.8637, 0], ["Ge", "4a", 0, 0, 0.25]], "relaxed_in": "r²SCAN", "before_relaxation": {"source": "a calculated one from the Alexandria database", "space_group": "I4/mcm", "cell": {"a": 7.652, "c": 13.292}, "sites": [["Y", "4c", 0, 0, 0], ["Y", "16l", 0.1613, 0.6613, 0.1419], ["Rh", "8h", 0.3637, 0.8637, 0], ["Ge", "4a", 0, 0, 0.25]]}}, "notes_on_the_results": {"notes": ["No lower state came from starting with parallel or opposed spins."]}, "run_times": {"relaxation_and_ground_state": ["The learned potential PET-MAD, first guess at the structure, which DFT may not use (16 atoms): 26 s on 4 vCPUs (AMD EPYC).", "r²SCAN single point, 3 runs (16 atoms): from 12 s (5×5×5 k-mesh, light settings) to 29 s (245 k-points) on 4 vCPUs (Intel Xeon), summing to 57 s.", "r²SCAN single point, 14 runs (16 atoms, 5×5×5 k-mesh, spin-polarised, light settings): 6 s to 2.3 min each on 16 vCPUs, summing to 7.2 min.", "r²SCAN relaxation (16 atoms, 5×5×5 k-mesh, 5 steps): 8 s on 16 vCPUs (AMD EPYC).", "r²SCAN single point with band energies (16 atoms, 5×5×5 k-mesh, bands at 70 k-points): 8 s on 16 vCPUs (AMD EPYC).", "Together these used 2.1 vCPU-hours."]}}